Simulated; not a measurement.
{"step": "SiHF* → SiF* + H*", "face": "Ir(111)", "about": "Part of a network of reactions for the thermal atomic layer deposition of Ir on itself. The slab was cut from the crystal at rev-vdW-DF2's lattice (a = 3.859 Å), and is 11.1 Å thick, with its lowest 67% of atoms held. In rev-vdW-DF2's tests of this slab with Cl, CO and an adatom, a finer k-mesh than the energies' moved an energy of adsorption by up to 0.02 eV (1.0%), a wider cell (where the site was the same) by 0.05 eV (2.3%), and more held layers by 0.06 eV (2.9%), where the percentages are of those energies' mean size.", "method": "Plane-wave PAW DFT in our DFT code. rev-vdW-DF2 made the structures and vibrations, from starts that learned potentials proposed, and r²SCAN+rVV10, optB88-vdW and RPBE are single points on those structures. optB88-vdW is close kin to rev-vdW-DF2, so their agreement shows little, and RPBE has no dispersion, so it binds large fragments too weakly. A star marks what is adsorbed. Each fragment is alone in its cell on a clean face, where a film that grows is crowded and rough. Energies are electronic, with no zero-point energy unless they say so. The slab is Ir96, with its lowest 64 atoms held, in a cell of 1.03 nm² by 27.5 Å, with a dipole correction. Its k-mesh is 2×2 shifted for structures and 3×3 shifted for energies, which are extrapolated from a Gaussian smearing of 0.2 eV. Each energy had a search for lower electronic states. rev-vdW-DF2's also tested for a magnet, and the other methods have spin only where it found one. Wavenumbers are with the slab held still, so by the reduced mass the stretch of a bond to one of its atoms is too low, by up to about half where that atom is much the lighter. Reactants and products are each at their lowest found, and apart, from runs that aren't among those timed here. Atoms count as bonded within 1.22 times the sum of their covalent radii plus 0.1 Å, and hollows of different stacking aren't told apart.", "search": "The learned potential PET-MAD began 18 scans and 40 guesses with the bonds half made, and refined the lowest, which it also tried at 24 other places. Another learned potential climbed from 32 copies of the lowest tops. DFT tried 1 of the lowest paths, and a lower one may exist. Moves between sites and conformers are taken to be faster than the step. One calculator jumped between all these structures, which is the likely cause of any warning on its trajectory's energy.", "known_errors": ["Against 15 barriers of small molecules on Ru, Rh, Ir and NiAl, derived from measurements (three are those of functionals that match molecular beams, one of them RPBE), the mean absolute error was 0.41 eV (46% of the mean size) in rev-vdW-DF2, 0.50 (55%) in r²SCAN+rVV10, 0.35 (39%) in optB88-vdW and 0.16 (18%) in RPBE. On average rev-vdW-DF2 put the 7 from the gas 0.56 eV (77%) too low, the 5 splittings on the surface 0.29 eV (31%) too low and the 3 recombinations 0.28 eV (22%) too high. In rev-vdW-DF2, 29 differences between them of over 0.2 eV (0.87 on average) were 58% off, and 86% had the right sign. So rev-vdW-DF2 missed our pass mark (0.2 eV and 25%, with differences under 50% off and 85% right in sign). RPBE met it. Trends between faces are barely tested. No measured case had a halogen, a precursor or a large ligand, or was on Mo or a silicide.", "A random 162 steps were searched again on PET-MAD alone, about three times as hard and from another seed. In rev-vdW-DF2 its top was over 0.1 eV lower (about 14% of a typical barrier) in 24, and that much higher in 11. Only 10 of the lower ones were converged saddles that lead to the products, and those were at most 0.5 eV lower.", "As a test of the program alone, VASP made r²SCAN+rVV10 single points on the same structures for 1099 steps of smaller fragments without spin. Its barriers differed from our DFT code's by a mean 0.004 eV (0.6% of their mean size), and by at most 0.03."], "outcome": "The top is a saddle that was converged on DFT's forces, with a negative curvature along its mode. DFT relaxations from its two sides gave the structures before and after it. Those could stop at 0.05 eV/Å, so either may be a shelf and no true minimum. The saddle's mode hardly changes the reacting Si–H distance, so it's mainly another motion, such as a turn, a slide or an approach to the slab.", "top_above_the_reactants_eV": {"rev-vdW-DF2": 0.05, "r²SCAN+rVV10": 0.03, "optB88-vdW": 0.08, "RPBE": 0.06, "range": "0.05 eV, of values near zero (0.05 eV without RPBE)"}, "reaction_energy_eV": {"rev-vdW-DF2": -0.87, "r²SCAN+rVV10": -1.02, "optB88-vdW": -0.76, "RPBE": -0.78, "range": "0.26 eV, 30% of their mean size (0.26 eV without RPBE)", "signs": "agree"}, "rates": {"about": "By transition-state theory, at kT/h over the highest in free energy of the top and the two sides, with no tunnelling, diffusion or count of equivalent paths. Where two fragments meet, a constant is per site, and is to be multiplied by both coverages. The adsorbate's atoms vibrate harmonically on a rigid slab, with imaginary modes and those under 50 cm⁻¹ raised to that, which understates the entropy of what is loosely bound.", "°C": [200, 300, 400], "forward": {"rev-vdW-DF2_zero_point_change_to_the_top_eV": -0.02, "rev-vdW-DF2_prefactor_over_the_top_at_300_°C_per_s": "2.0e+12", "log10_rate_constant_per_s": {"rev-vdW-DF2": [12.0, 12.1, 12.1], "r²SCAN+rVV10": [12.2, 12.2, 12.3], "optB88-vdW": [11.7, 11.8, 11.9], "RPBE": [11.9, 11.9, 12.0], "range": [0.5, 0.4, 0.4], "range_without_RPBE": [0.5, 0.4, 0.4]}}, "backward": {"rev-vdW-DF2_zero_point_change_to_the_top_eV": -0.01, "rev-vdW-DF2_prefactor_over_the_top_at_300_°C_per_s": "3.3e+12", "log10_rate_constant_per_s": {"rev-vdW-DF2": [2.8, 4.5, 5.7], "r²SCAN+rVV10": [1.3, 3.3, 4.6], "optB88-vdW": [3.6, 5.1, 6.2], "RPBE": [3.5, 5.1, 6.2], "range": [2.3, 1.8, 1.6], "range_without_RPBE": [2.3, 1.8, 1.6]}}}, "in_rev-vdW-DF2": {"apart": {"SiHF*": "Si to 2 Ir", "SiF*": "Si to 3 Ir", "H*": "H to 1 Ir"}, "along_the_path": {"before": {"eV_against_the_top_on_the_structures_mesh": -0.04, "parting_Si2–H3_Å": 1.49, "bonded": "Si to 2 Ir"}, "top": {"eV_against_the_top_on_the_structures_mesh": 0.0, "parting_Si2–H3_Å": 1.52, "bonded": "Si to 3 Ir"}, "after": {"eV_against_the_top_on_the_structures_mesh": -0.87, "parting_Si2–H3_Å": 2.39, "bonded": "Si to 3 Ir; H to 1 Ir"}}, "at_the_top": {"bonds_to_the_slab_Å": {"Si2–Ir(s)": [2.35, 2.35, 2.77]}, "own_bonds_Å": {"F1–Si2": 1.61, "Si2–H3": 1.52}, "bader_charge_e": 0.82, "bader_charges_e": {"F1": -0.85, "Si2": 2.27, "H3": -0.59}, "work_function_eV": {"clean": 5.75, "with_it": 5.86}, "d_band_centre_of_the_bonded_atoms_when_clean_eV": -2.13, "largest_move_of_a_slab_atom_Å": 0.1, "wavenumbers_cm-1": "105i 101 166 231 271 537 643 842 1964", "structure_Å": "F1 0.00 0.00 3.21; Si2 0.00 0.96 1.91; H3 0.00 2.36 2.50; Ir(s) -1.42 0.56 0.08; Ir(s) 1.42 0.55 0.08; Ir(s) 0.00 2.98 0.02"}}, "run_times": ["a search for a fragment's poses with the learned potential PET-MAD (99 atoms): 197 s on 16 vCPUs (AMD EPYC).", "a search for a step's saddles with the learned potential PET-MAD (99 atoms): 944 s on 16 vCPUs (Intel Xeon).", "rev-vdW-DF2 search for a saddle and its ends in our DFT code, with the learned potential PET-MAD choosing the steps (99 atoms): 752 s on 16 vCPUs (AMD EPYC).", "rev-vdW-DF2 relaxation of a slab in our DFT code (96 atoms): 58 s on 16 vCPUs (AMD EPYC).", "rev-vdW-DF2 single point on a slab in our DFT code, with a search for lower electronic states, 3 runs (96 to 99 atoms): 30 to 462 s each on 16 vCPUs (AMD EPYC).", "r²SCAN+rVV10 single point on a slab in our DFT code, with a search for lower electronic states, 2 runs (96 to 99 atoms): 206 to 254 s each on 16 vCPUs (AMD EPYC).", "optB88-vdW single point on a slab in our DFT code, with a search for lower electronic states, 2 runs (96 to 99 atoms): 52 to 69 s each on 16 vCPUs (AMD EPYC).", "RPBE single point on a slab in our DFT code, with a search for lower electronic states, 2 runs (96 to 99 atoms): 39 to 63 s each on 16 vCPUs (AMD EPYC).", "searches for saddles and their ends with a learned potential, and not DFT (99 atoms): 11 s on one shared H100.", "rev-vdW-DF2 force constants of an adsorbate by finite differences in our DFT code (99 atoms): 448 s on 16 vCPUs (AMD EPYC)."]}